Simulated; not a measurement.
{"formula": "BiZnO2F", "space_group": "P4mm", "property": "effective masses", "method": {"name": "r²SCAN without spin–orbit coupling or phonons, as the bare bands' conductivity masses, averaged over each edge's carriers at 300 K", "program": "The DFT code and BoltzTraP2 26.3.1", "known_error": "Without spin–orbit coupling, masses in compounds of Tl, Pb, Bi, Po or At can be far off, and in our tests on two lead chalcogenides were about four times the measured ones or more."}, "notes": ["A carrier's mass is the harmonic mean over directions.", "The distance to the next band is the least at one k-point, among the states within 0.1 eV of the edge.", "Spin–orbit coupling on its heavy atoms can change the masses markedly.", "Values are capped at 50 mₑ. A heavier mass is only rough, and the interpolation's noise can make it far too light.", "The remaining notes are on the crystal's structure and ground state.", "The gap of an oxide of Zn, Cd, In or tetravalent Sn in r²SCAN is often half the real one.", "With spin–orbit coupling a gap in r²SCAN is usually too narrow, so it needn't be nearer the real one than the gap without."], "structure": {"cell": {"a": 3.823, "c": 4.951}, "sites": [["Bi", "1a", 0, 0, 0], ["Zn", "1b", 0.5, 0.5, 0.3766], ["O", "2c", 0.5, 0, 0.2331], ["F", "1b", 0.5, 0.5, 0.7693]], "relaxed_in": "r²SCAN", "starting_structure": "a calculated one from the Open Quantum Materials Database"}, "values": {"electron_mass_mₑ": 0.4, "electron_masses_by_direction_mₑ": {"in the ab plane": 0.35, "along c": 0.54}, "electron_density_of_states_mass_mₑ": 0.4, "effective_density_of_conduction_states_at_300_K_per_cm3": 6.3e+18, "conduction_bottom_at": "Z", "distance_to_the_next_conduction_band_eV": 4.14, "hole_mass_mₑ": 1.2, "hole_masses_by_direction_mₑ": {"in the ab plane": 0.79, "along c": "over 50"}, "hole_density_of_states_mass_mₑ": 3.5, "effective_density_of_valence_states_at_300_K_per_cm3": 1.7e+20, "valence_top_at": "M", "distance_to_the_next_valence_band_eV": 1.43}, "ground_state": {"method": "r²SCAN", "program": "dft", "energy_above_hull_meV_per_atom": 27, "magnetic_order": "none"}, "notes_on_the_results": {"notes": ["Holes, whose edge lies at M: 0.79 mₑ in the ab plane and 2400 along c, with a harmonic mean of 1.19. Their density-of-states mass, with all bands and valleys, is 3.54 mₑ. At the edge's own wavevector, the next band lies 1.43 eV lower. Among the states within 0.1 eV of the edge, that vertical distance is no smaller."]}, "run_times": {"this_property": ["r²SCAN single point with band energies, 7 runs (5 atoms, 150 k-points): from 4 s (bands at 46 k-points) to 12 s (bands at 320 k-points) on 4 vCPUs (AMD EPYC), summing to 57 s.", "BoltzTraP2, band interpolation and Boltzmann transport (5 atoms, 2 bands, 483 irreducible k-points): 28 s on 4 vCPUs (AMD EPYC).", "Together these used 5.7 vCPU-minutes."]}}